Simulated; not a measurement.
{"formula": "Cr3Ir5", "space_group": "Amm2", "property": "magnetic moments under pressure", "method": {"name": "r²SCAN, from cells of slightly less and more volume with the shape and atoms relaxed, at 0 K", "program": "dft", "known_error": "In our tests of r²SCAN on three strongly magnetic metals, the net moment's fall with pressure was within 12% of the measured one in two of them, but three times too small in YFe₂, and in 29 crystals whose d ln m/d ln V was 1 or more, another meta-GGA found no magnetic order in half, and typically differed by a factor of two in the rest."}, "notes": ["r²SCAN can give V, Cr or Mn moments that are too large, or that the real metal lacks, and may then make it far too soft. In one test, on ten metals in which a third or more of the atoms were of those elements and had at least 1 μB, three bulk moduli were 24 to 43% below the measured ones, and the rest within 18%.", "The values leave out spin–orbit coupling.", "The remaining notes are on the crystal's structure and ground state.", "r²SCAN puts the magnetic metals Cr, Fe and Co too low in energy beside many of their compounds, so one that has been made can seem unstable, most of all where that element is among its competing phases.", "r²SCAN can give a metal moments that are too large, or that the real one lacks, and can choose the wrong order.", "r²SCAN's large moments on Cr made several metals' volumes over 5% too large in our tests."], "caution": "The crystal's structure or ground state is in some doubt; see the notes after the results.", "values": {"log_moment_slope_with_log_volume": 2.18, "hydrostatic_bulk_modulus_GPa": 259}, "structure": {"cell": {"a": 4.331, "b": 5.42, "c": 9.319}, "sites": [["Cr", "2a", 0, 0, -0.004], ["Cr", "2a", 0, 0, 0.5], ["Cr", "2b", 0.5, 0, 0.169], ["Ir", "2b", 0.5, 0, 0.6653], ["Ir", "4d", 0, 0.2498, 0.2462], ["Ir", "4e", 0.5, 0.2518, 0.9174]], "relaxed_in": "r²SCAN", "starting_structure": "a calculated one, made by putting other elements into a structure from the Materials Project or the Crystallography Open Database and relaxing it with the learned potential PET-OMat"}, "ground_state": {"method": "r²SCAN", "program": "dft", "energy_above_hull_meV_per_atom": 7, "magnetic_order": "ferrimagnetic"}, "notes_on_the_results": {"notes": ["With 2% less and more volume (steps of 0.02 in ln V), and the shape and atoms relaxed, in the same magnetic order, the pressure changes by +5.41 and −4.95 GPa, which is a bulk modulus of 259 GPa. Each 1% of volume changes a by 0.35%, b by 0.33% and c by 0.32%.", "The integral of the spin density's size, which is 1.18 μB per atom, changes by −4.58% when squeezed and by +4.14% when stretched, so d ln m/d ln V is 2.18. The net moment changes by −0.082 and +0.060 μB per formula unit.", "The remaining notes are on the crystal's structure and ground state.", "Another structure of this formula, one from Alexandria in space group Cmmm, lies 7 meV per atom below the crystal."]}, "run_times": {"this_property": ["r²SCAN relaxation in a fixed cell, 6 runs (8 atoms, 864 k-points, spin-polarised): from 32 s (3 steps) to 48 s (4 steps) on 16 vCPUs (AMD EPYC), summing to 4.0 min."]}}